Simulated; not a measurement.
{"formula": "Ba4PdP2", "space_group": "I-42d", "property": "dielectric response", "method": {"name": "r²SCAN perturbation theory for the field, and r²SCAN+rVV10 finite displacements for the vibrations, at 0 K", "program": "dft"}, "notes": ["In our tests on crystals that have gaps under 1.5 eV and no Pb or Bi, the electronic permittivity was up to 40% off.", "The indices and the reflectance, at normal incidence, hold well below the gap and above the vibrations, and the polarisability is by Clausius and Mossotti's relation. A single permittivity is a mean over directions, and the single index and the reflectance follow from the mean electronic permittivity. The principal indices are listed lowest first, and the birefringence is their spread.", "Tensors have x along a and y in the plane of a and b, and a Born tensor is that of the atom at its site's listed position, with a row for each direction of the field.", "The listed frequencies are harmonic, at Γ and transverse, with each degenerate set given once. Stability away from Γ wasn't calculated.", "The static permittivity is for a cell that keeps its shape, so it leaves out any part from a piezoelectric strain."], "caution": "Some of these results are doubtful; see the notes after them.", "values": {"static_permittivity": 27.0, "electronic_permittivity": 11.1, "ionic_permittivity": 15.9, "refractive_index": 3.33, "principal_refractive_indices": [3.107, 3.107, 3.739], "birefringence": 0.632, "reflectance_below_the_gap": 0.29, "electronic_polarisability_Å3_per_formula_unit": 42.1, "static_permittivity_tensor": [[25.3, 0, 0], [0, 25.3, 0], [0, 0, 30.3]], "electronic_permittivity_tensor": [[9.65, 0, 0], [0, 9.65, 0], [0, 0, 14.0]], "born_charges_e": [{"site": "Ba", "mean": 2.51, "tensor": [[2.37, -0.21, -0.16], [-0.29, 2.3, 0.14], [-0.03, 0, 2.86]]}, {"site": "Pd", "mean": -1.66, "tensor": [[-1.59, 0.06, 0], [-0.06, -1.59, 0], [0, 0, -1.79]]}, {"site": "P", "mean": -4.19, "tensor": [[-3.86, 0, 0], [0, -3.89, 0.01], [0, -0.49, -4.83]]}], "infrared_active_frequencies_cm-1": [42, 45, 50, 54, 69, 72, 73, 75, 82, 114, 140, 186, 187, 193, 221], "permittivity_that_each_adds": [0.61, 0.08, 0.05, 1.79, 0.0, 1.59, 0.26, 0.99, 0.4, 0.12, 5.63, 1.01, 1.16, 2.18, 0.03], "other_optical_frequencies_cm-1": [50, 52, 64, 81, 85, 90, 94, 104, 115, 115, 131, 150, 189, 218], "highest_polar_longitudinal_frequency_cm-1": 252}, "structure": {"cell": {"a": 9.713, "c": 9.706}, "sites": [["Ba", "16e", 0.0712, 0.1804, 0.3112], ["Pd", "4a", 0, 0, 0], ["P", "8d", 0.3744, 0.25, 0.125]], "relaxed_in": "r²SCAN+rVV10", "starting_structure": "a calculated one from the Alexandria database"}, "ground_state": {"method": "r²SCAN+rVV10", "program": "dft", "energy_above_hull_meV_per_atom": 0, "magnetic_order": "none"}, "notes_on_the_results": {"notes": ["The least direct gap is only 0.77 eV in r²SCAN+rVV10, whose gaps are usually too narrow, so the electronic permittivity and the figures that grow with it may be too large. In our tests r²SCAN's ε∞ was 7% above measurement in GaAs, but 29% in Cu₂O, whose band edge has d states.", "Of the 15.9 that the ions add to the mean permittivity, 5.63 comes from the vibration at 140 cm⁻¹ (kinetic energy 87% P and 11% Ba), 2.18 from that at 193 cm⁻¹ (94% P) and 1.79 from that at 54 cm⁻¹ (78% Pd and 21% Ba). The lowest vibration that adds 0.1 or more is at 42 cm⁻¹ (84% Ba and 15% Pd), and adds 0.61. The polar vibrations' mean frequency, weighted by what each adds and taken over inverse squares, is 89 cm⁻¹.", "The lowest optical vibration's kinetic energy is 84% Ba and 15% Pd, and the highest one's 97% P.", "The remaining notes are on the crystal's structure and ground state.", "At its size, the gap in r²SCAN+rVV10 is typically 20 to 40% too narrow, by our tests, and can be under half the real one."], "on_the_method": {"known_error": "In our tests against measurements, in r²SCAN, electronic permittivities over 5, in transition metals' compounds, were typically 16% too high (12 crystals), and static ones from 20 to 40 were 16% off (20, mostly measured at room temperature)."}}, "run_times": {"this_property": ["r²SCAN+rVV10 finite-difference Γ-point phonons with their ground state (14 atoms, 5×5×5 k-mesh): 2.4 min on 16 vCPUs (AMD EPYC).", "r²SCAN DFPT permittivity and Born charges with their ground state (14 atoms, 5×5×5 k-mesh, further k-points of its own for the field's response): 73 s on 16 vCPUs (AMD EPYC).", "Together these used 58 vCPU-minutes."]}}